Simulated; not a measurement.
{"formula": "BaTeO3", "space_group": "P2_1/c", "property": "effective masses", "method": {"name": "r²SCAN without spin–orbit coupling or phonons, as the bare bands' conductivity masses, averaged over each edge's carriers at 300 K", "program": "The DFT code and BoltzTraP2 26.3.1", "known_error": "We have no test on bands as narrow as its holes', whose masses depend strongly on the functional, and whose real carriers often hop as small polarons, while in our tests the electrons' masses of 12 semiconductors were 8% off HSE06's."}, "notes": ["A carrier's mass is the harmonic mean over directions.", "The distance to the next band is the least at one k-point, among the states within 0.1 eV of the edge.", "Spin–orbit coupling on its heavy atoms can change the masses markedly.", "Coordinates of k are in the reciprocal axes of the conventional cell.", "The remaining notes are on the crystal's structure and ground state.", "The gap in r²SCAN is typically 20 to 30% too narrow, by our tests."], "caution": "Some of these results are doubtful; see the notes after them.", "structure": {"cell": {"a": 7.158, "b": 7.575, "c": 9.009, "beta": 126.49}, "sites": [["Ba", "4e", 0.1416, 0.1344, 0.3697], ["Te", "4e", 0.367, 0.6689, 0.6061], ["O", "4e", 0.1021, 0.6863, 0.9868], ["O", "4e", 0.228, 0.0228, 0.9471], ["O", "4e", 0.3859, 0.5958, 0.8125]], "relaxed_in": "r²SCAN", "starting_structure": "a calculated one from the Alexandria database"}, "values": {"electron_mass_mₑ": 1.6, "electron_masses_by_direction_mₑ": {"at 14° from the normal to the bc plane": 1.1, "at 14° from c": 1.5, "along b": 4.6}, "electron_density_of_states_mass_mₑ": 2.7, "effective_density_of_conduction_states_at_300_K_per_cm3": 1.1e+20, "conduction_bottom_at": "Γ", "distance_to_the_next_conduction_band_eV": 0.11, "hole_mass_mₑ": 7.3, "hole_masses_by_direction_mₑ": {"at 4° from a": 3.1, "along b": 21, "at 4° from the normal to the ab plane": 24}, "hole_density_of_states_mass_mₑ": 19, "effective_density_of_valence_states_at_300_K_per_cm3": 2.1e+21, "valence_top_at": "zone-boundary point k = (0.5, 0.5, −0.5)", "distance_to_the_next_valence_band_eV": 0.0}, "ground_state": {"method": "r²SCAN", "program": "dft", "energy_above_hull_meV_per_atom": 7, "magnetic_order": "none"}, "notes_on_the_results": {"notes": ["Two bands meet at the valence top, to within 5 meV.", "HSE06 puts the valence top at Γ, so the holes' masses may differ from these.", "The remaining notes are on the crystal's structure and ground state.", "The crystal lies 7 meV per atom above another structure of this formula, a measured one (COD 1524714) in space group P2_1/m."]}, "run_times": {"this_property": ["r²SCAN single point with band energies, 6 runs (20 atoms, 24 k-points): from 11 s (bands at 50 k-points) to 32 s (bands at 320 k-points) on 16 vCPUs (AMD EPYC), summing to 2.3 min.", "r²SCAN single point with band energies (20 atoms, 24 k-points, bands at 2 k-points): 14 s on 4 vCPUs (AMD EPYC).", "BoltzTraP2, band interpolation and Boltzmann transport (20 atoms, 8 bands, 639 irreducible k-points): 18 s on 4 vCPUs (AMD EPYC).", "Together these used 38 vCPU-minutes."]}}